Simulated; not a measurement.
{"formula": "PbGe3Se4", "space_group": "Pm", "property": "Bader charges", "method": {"name": "r²SCAN+rVV10, with Bader's analysis of the density", "program": "our DFT code", "known_error": "In our tests on over 100 crystals, our DFT code's and VASP's mean charges of an element differed by 0.01 e in the median, and by about 0.3 e at most, in perchlorates, where our DFT code's match a calculation with all the electrons."}, "notes": ["Sites are numbered by element in the order of the structure's list, and are given only where an element's atoms differ by 0.05 e or more.", "A Bader charge is not an oxidation state: in a salt it's usually smaller, and in an alloy it also counts how the atoms share the space.", "Our own script averages the atoms' charges, and gives any maximum of the density on a bond between two like atoms of a non-metal or metalloid to those atoms.", "The values leave out spin–orbit coupling.", "The remaining notes are on the crystal's structure and ground state.", "Without spin–orbit coupling, the gap in r²SCAN+rVV10 of a compound of Pb, Bi or Po can be far wider than the real one, as it is in PbTe and Bi₂Te₃.", "With spin–orbit coupling a gap in r²SCAN+rVV10 is usually too narrow, so it needn't be nearer the real one than the gap without."], "values": {"mean_charges_e": {"Pb": 0.91, "Ge": 0.67, "Se": -0.73}, "charges_of_unlike_sites_e": {"Ge1": 0.71, "Ge2": 0.68, "Ge3": 0.63, "Se1": -0.71, "Se2": -0.72, "Se3": -0.82, "Se4": -0.67}, "mean_basin_volumes_Å3": {"Pb": 24.5, "Ge": 20.2, "Se": 28.2}}, "structure": {"cell": {"a": 4.533, "b": 3.914, "c": 11.169, "beta": 90.09}, "sites": [["Pb", "1a", 0, 0, 0], ["Ge", "1a", 0.272, 0, 0.5054], ["Ge", "1b", 0.5339, 0.5, 0.269], ["Ge", "1b", 0.7801, 0.5, 0.7544], ["Se", "1a", 0.4147, 0, 0.7345], ["Se", "1a", 0.9054, 0, 0.2564], ["Se", "1b", 0.4469, 0.5, 0.0454], ["Se", "1b", 0.906, 0.5, 0.5361]], "relaxed_in": "r²SCAN+rVV10", "starting_structure": "a calculated one from the Materials Project"}, "ground_state": {"method": "r²SCAN+rVV10", "program": "our DFT code", "energy_above_hull_meV_per_atom": 45, "magnetic_order": "none"}, "run_times": {"this_property": ["Our DFT code, r²SCAN+rVV10 single point with Bader charges (8 atoms, 192 k-points): 57 s on 4 vCPUs (Intel Xeon)."]}}